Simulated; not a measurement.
{"formula": "Zr2Co2Ge2C", "space_group": "C2/m", "property": "band gap", "method": {"name": "HSE06, without phonons or spin–orbit coupling", "program": "dft", "known_error": "In our tests HSE06 closed several narrow gaps, of up to 0.3 eV, and an optical one of 0.75 eV. A zero can also be false where the real crystal has a lower symmetry."}, "notes": ["The remaining notes are on the crystal's structure and ground state.", "r²SCAN puts the magnetic metals Cr, Fe and Co too low in energy beside many of their compounds, so one that has been made can seem unstable, most of all where that element is among its competing phases.", "r²SCAN can give a metal moments that are too large, or that the real one lacks, and can choose the wrong order."], "structure": {"cell": {"a": 10.371, "b": 3.712, "c": 6.493, "beta": 126.88}, "sites": [["Zr", "4i", 0.4413, 0, 0.715], ["Co", "4i", 0.2, 0, 0.089], ["Ge", "4i", 0.1535, 0, 0.6843], ["C", "2a", 0, 0, 0]], "relaxed_in": "r²SCAN", "starting_structure": "a calculated one from the Alexandria database"}, "values": {"band_gap_eV": 0.0}, "ground_state": {"method": "r²SCAN", "program": "dft", "energy_above_hull_meV_per_atom": 64, "band_gap_eV": 0.0, "magnetic_order": "ferromagnetic"}, "notes_on_the_results": {"notes": ["Neither spin has a gap at the Fermi level in HSE06."]}, "run_times": {"this_property": ["HSE06 single point with band energies (7 atoms, 240 k-points, bands at 10 k-points, spin-polarised): 47 s on 16 vCPUs (Intel Xeon).", "HSE06 single point (7 atoms, 240 k-points, spin-polarised): 61 s on 16 vCPUs (Intel Xeon).", "Together these used 29 vCPU-minutes."]}}